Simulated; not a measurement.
{"formula": "Y3Co4Si4", "space_group": "I-43m", "property": "altermagnetism and spin splitting", "method": {"name": "r²SCAN", "program": "dft", "known_error": "Its classing of a given order agreed with a second analysis for all 137 antiferromagnets in our tests, so it is as sure as the calculated order and structure."}, "notes": ["The remaining notes are on the crystal's structure and ground state.", "r²SCAN puts the magnetic metals Cr, Fe and Co too low in energy beside many of their compounds, so one that has been made can seem unstable, most of all where that element is among its competing phases.", "r²SCAN can give a metal moments that are too large, or that the real one lacks, and can choose the wrong order."], "structure": {"cell": {"a": 7.085}, "sites": [["Y", "6b", 0, 0.5, 0.5], ["Co", "8c", 0.1319, 0.1319, 0.1319], ["Si", "8c", 0.3124, 0.3124, 0.3124]], "relaxed_in": "r²SCAN", "starting_structure": "a calculated one from the Alexandria database"}, "values": {"is_altermagnet": false, "largest_spin_moment_within_a_sphere_μB": 0.89, "best_other_order_less_best_altermagnet_meV_per_magnetic_atom": -64}, "ground_state": {"method": "r²SCAN", "program": "dft", "energy_above_hull_meV_per_atom": 51, "magnetic_order": "antiferromagnetic"}, "notes_on_the_results": {"notes": ["In the calculated order, spins are parallel out to 2.64 Å, and opposed in all of the Co–Co pairs at 4.26 Å and in none at 5.54 Å. The real crystal's pattern can be another.", "It isn't an altermagnet, since a translation takes one spin's atoms to the other's, which makes the two spins' bands the same at every k-point. Of the orders that were searched, the best altermagnet lies 64 meV per Co higher. That compares the best order of each sort on the structure and k-points of the search's rougher runs, and so leaves out what each gains by relaxing."]}}